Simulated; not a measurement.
{"formula": "Ti2Ni2Sn", "space_group": "Cmmm", "property": "Mössbauer parameters", "of": {"nucleus": "119Sn"}, "method": {"name": "r²SCAN", "program": "dft", "known_error": "In our tests its isomer shifts missed 27 measured ones by 0.12 mm/s on average, and its splittings were typically a quarter off, and too large for tin(II)."}, "notes": ["The parameters are for atoms at rest. Velocities are for the γ ray of 23.87 keV. The splitting has the sign of eQVzz, for the excited level's tabulated quadrupole moment Q of −132 mb (Stone, IAEA, INDC(NDS)-0833, 2021).", "The isomer shift is against CaSnO₃ or SnO₂, from the density at the nucleus by a straight line that is fitted to the measured shifts of 27 sites. How well it ranks similar crystals hasn't been tested.", "Spin–orbit coupling is left out, which can move the gradients at and beside Sn. In our tests it moved some heavy elements' by next to nothing, and Bi's in Bi₂Se₃ by over half."], "structure": {"cell": {"a": 3.883, "b": 12.842, "c": 3.073}, "sites": [["Ti", "4i", 0, 0.1448, 0], ["Ni", "4j", 0, 0.3037, 0.5], ["Sn", "2c", 0.5, 0, 0.5]], "relaxed_in": "r²SCAN", "starting_structure": "a calculated one from the Alexandria database"}, "values": {"sites": {"Sn": {"isomer_shift_mm_per_s": 1.69, "quadrupole_splitting_mm_per_s": 1.53, "Vzz_1e21_V_per_m2": -17.3, "asymmetry": 0.63, "Vzz_axis": "along b (towards a neighbouring Ni)"}}}, "ground_state": {"method": "r²SCAN", "program": "dft", "energy_above_hull_meV_per_atom": 102, "magnetic_order": "none"}, "notes_on_the_results": {"notes": ["By Löwdin's projections, Sn's valence shell holds 1.44 s and 3.22 p electrons, of which the p orbital along the axis of Vzz holds 1.19 electrons, and the two across it 1.02 each on average. These counts move charge from anions to cations, so they compare only between sites with like neighbours, and to about 0.03 electron. In our tests an imbalance of under 0.2 electron followed the gradient poorly. In a few test crystals an s electron was worth about +3.6 mm/s of shift, and a p electron −0.4.", "The remaining notes are on the crystal's structure and ground state.", "Another structure of this formula, one built by analogy in space group P4_2/mnm, lies 89 meV per atom below the crystal."]}, "run_times": {"this_property": ["r²SCAN single point with electric field gradients (5 atoms, 4,998 k-points): 13 s on 16 vCPUs (AMD EPYC).", "r²SCAN single point with electric field gradients (5 atoms, 2,376 k-points): 33 s on 4 vCPUs (Intel Xeon).", "r²SCAN single point (5 atoms, 1,188 k-points): 38 s on 4 vCPUs (Intel Xeon).", "Together these used 8.2 vCPU-minutes."]}}